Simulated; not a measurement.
{"formula": "Y2AgGa2", "space_group": "P4/mbm", "property": "plasma frequency and Fermi velocity", "method": {"name": "r²SCAN", "program": "The DFT code and BoltzTraP2 26.3.1", "known_error": "In our tests on 28 metals, its plasma frequencies missed the measured ones by 13% in the median and were mostly too high, most of all in the magnets Fe and FeSn, at 1.7 and 2.6 times the measured."}, "notes": ["BoltzTraP2 interpolated the bands from 616 irreducible k-points. The sums over the Fermi surface are at 300 K, without spin–orbit coupling. The plasma frequency is Drude's, unscreened. All electrons are taken to have one mean free path λ, which isn't calculated. Correlations that make electrons heavier are left out."], "values": {"plasma_frequency_eV": 3.61, "rms_fermi_velocity_1e5_m_per_s": 4.1, "resistivity_times_mean_free_path_1e-16_ohm_m2": 16.4, "lowest_plasma_frequency_eV": 3.52, "highest_plasma_frequency_eV": 3.79, "resistivity_times_mean_free_path_along_best_axis_1e-16_ohm_m2": 13.8, "resistivity_times_mean_free_path_along_worst_axis_1e-16_ohm_m2": 18.1}, "structure": {"cell": {"a": 7.051, "c": 4.417}, "sites": [["Y", "4g", 0.1705, 0.6705, 0], ["Ag", "2b", 0, 0, 0.5], ["Ga", "4h", 0.3688, 0.8688, 0.5]], "relaxed_in": "r²SCAN", "starting_structure": "a calculated one from the Alexandria database"}, "ground_state": {"method": "r²SCAN", "program": "dft", "energy_above_hull_meV_per_atom": 44, "magnetic_order": "none"}, "notes_on_the_results": {"notes": ["The plasma frequency is 3.52 eV in the ab plane and 3.79 along c, with a root mean square of 3.61. On their own k-mesh, these sums have 0.65 states per eV and atom at the Fermi level.", "The resistivity times λ is 18.1 × 10⁻¹⁶ Ω m² in the ab plane and 13.8 along c, with a harmonic mean of 16.4.", "The remaining notes are on the crystal's structure and ground state.", "Another structure of this formula, one from Alexandria in space group C2/m, lies 20 meV per atom below the crystal."]}, "run_times": {"this_property": ["r²SCAN single point with band energies (10 atoms, 192 k-points, bands at 48 k-points): 17 s on 4 vCPUs (AMD EPYC).", "r²SCAN single point with band energies, 6 runs (10 atoms, 192 k-points): from 9 s (bands at 110 k-points) to 17 s (bands at 616 k-points) on 16 vCPUs, summing to 73 s.", "BoltzTraP2, band interpolation and Boltzmann transport, 4 runs (10 atoms): from 3 s (7 bands, 48 irreducible k-points) to 9 s (8 bands, 616 irreducible k-points) on 4 vCPUs (Intel Xeon), summing to 21 s.", "Together these used 22 vCPU-minutes."]}}